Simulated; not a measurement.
{"formula": "Hf6Fe5Rh", "space_group": "Immm", "property": "altermagnetism and spin splitting", "method": {"name": "r²SCAN", "program": "dft", "known_error": "Its classing of a given order agreed with a second analysis for all 137 antiferromagnets in our tests, so it is as sure as the calculated order and structure."}, "notes": ["In the calculated order, spins are opposed in all of the Fe2–Fe3 pairs at 3.14 Å and in none of the Fe1–Fe2 pairs at 3.17 Å. An element's sites are numbered as they come in the structure. The real crystal's pattern can be another.", "The values leave out spin–orbit coupling.", "The remaining notes are on the crystal's structure and ground state.", "r²SCAN puts the magnetic metals Cr, Fe and Co too low in energy beside many of their compounds, so one that has been made can seem unstable, most of all where that element is among its competing phases.", "r²SCAN can give a metal moments that are too large, or that the real one lacks, and can choose the wrong order."], "structure": {"cell": {"a": 4.486, "b": 6.289, "c": 13.45}, "sites": [["Hf", "4g", 0, 0.2434, 0], ["Hf", "8l", 0, 0.2534, 0.3308], ["Fe", "2b", 0, 0.5, 0.5], ["Fe", "4i", 0, 0, 0.1663], ["Fe", "4j", 0.5, 0, 0.3339], ["Rh", "2c", 0.5, 0.5, 0]], "relaxed_in": "r²SCAN", "starting_structure": "a calculated one from the Alexandria database"}, "values": {"is_altermagnet": false, "largest_spin_moment_within_a_sphere_μB": 1.33}, "ground_state": {"method": "r²SCAN", "program": "dft", "energy_above_hull_meV_per_atom": 46, "magnetic_order": "antiferromagnetic"}, "notes_on_the_results": {"notes": ["It isn't an altermagnet, since a translation takes one spin's atoms to the other's, which makes the two spins' bands the same at every k-point. None of the orders that were searched is one."]}}